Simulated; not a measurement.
{"fragment": "Al(CH3CH(CH2)CH3)", "formula": "AlC4H9", "abbreviations": {"CH3CH(CH2)CH3": "isobutyl, C4H9"}, "face": "RuAl(110)", "about": "Part of a network of reactions for the thermal atomic layer deposition of RuAl on itself. The slab was cut from the crystal at rev-vdW-DF2's lattice (a = 2.993 Å), and is 6.3 Å thick, with its lowest 50% of atoms held and Al and Ru outermost. In rev-vdW-DF2 its surface energy is 42% above that of the lowest face that was tried, (100), at chemical potentials midway between those of the film's equilibria with its two neighbouring solids. In rev-vdW-DF2's tests of this slab with Cl, CO and an adatom, a finer k-mesh than the energies' moved an energy of adsorption by up to 0.007 eV (0.4%), a wider cell (where the site was the same) by 0.01 eV (0.6%), and more held layers by 0.05 eV (2.7%), where the percentages are of those energies' mean size. The clean slab has no moment in rev-vdW-DF2, but r²SCAN+rVV10 has a magnetic state that is 1 meV an atom lower, which isn't used.", "method": "Plane-wave PAW DFT. rev-vdW-DF2 made the structures and vibrations, from starts that learned potentials proposed, and r²SCAN+rVV10, optB88-vdW and RPBE are single points on those structures. optB88-vdW is close kin to rev-vdW-DF2, so their agreement shows little, and RPBE has no dispersion, so it binds large fragments too weakly. A star marks what is adsorbed. Each fragment is alone in its cell on a clean face, where a film that grows is crowded and rough. Energies are electronic, with no zero-point energy unless they say so. The slab is Al32Ru32, with its lowest 32 atoms held, in a cell of 1.01 nm² by 25 Å, with a dipole correction. Its k-mesh is 2×2 shifted for structures and 3×3 for energies, which are extrapolated from a Gaussian smearing of 0.2 eV. Each energy had a search for lower electronic states. rev-vdW-DF2's also tested for a magnet, and the other methods have spin only where it found one. Free molecules and solids were relaxed in rev-vdW-DF2 too, in cells and meshes of their own, and each method has one cutoff for them and the slab. Atoms count as bonded within 1.22 times the sum of their covalent radii plus 0.1 Å, and hollows of different stacking aren't told apart. Wavenumbers are with the slab held still, so by the reduced mass the stretch of a bond to one of its atoms is too low, by up to about half where that atom is much the lighter.", "search": "The learned potential PET-MAD relaxed 112 starts, which were made by docking it at random sites. It then tried 96 changes to the lowest. Another learned potential relaxed 144 more starts. DFT relaxed 5 of the proposed structures.", "known_errors": ["Against 9 binding energies of H, O and small molecules on Ru, Rh and Ir, derived from measurements, the mean absolute error was 0.33 eV (29% of the mean size) in rev-vdW-DF2, 0.49 (43%) in r²SCAN+rVV10, 0.33 (29%) in optB88-vdW and 0.29 (25%) in RPBE. In rev-vdW-DF2, all of them were too strong. RPBE's error is mostly that of NH₃ and two alkanes, which it binds too weakly or not at all. In rev-vdW-DF2, 7 differences between them of over 0.2 eV (0.61 on average) were 25% off, and 100% had the right sign. So rev-vdW-DF2 missed our pass mark (0.2 eV and 25%, with differences under 50% off and 85% right in sign). Trends between faces are barely tested. No measured case had a halogen, a precursor or a large ligand, or was on Mo or a compound.", "In all 26 whole reactions that were checked against tabulated enthalpies (of metal halides, carbonyls and RuO₄), all four methods put the way from the gaseous precursor to the film too far uphill, by a mean 1.6 to 1.9 eV a molecule (47% to 57% of the mean size). Their spread doesn't show this error, and how it's shared among the steps is unknown.", "A random 75 early fragments were searched again, about three times as hard and from another seed. In rev-vdW-DF2 that found a state over 0.1 eV lower (3% of a mean formation energy) in 6 of them, by at most 0.8 eV. The larger ones among them had had about 50 to 65 starts on PET-MAD, where later ones have 112."], "first_starts_that_became_something_else_on_PET-MAD": {"Al* + CH3CH(CH2)CH3*": 2}, "formation_energy_eV": {"reaction": "Al(solid) + 4 CH4(g) → Al(CH3CH(CH2)CH3)* + 3.5 H2(g)", "rev-vdW-DF2": 0.84, "r²SCAN+rVV10": 1.02, "optB88-vdW": 0.72, "RPBE": 1.97, "range": "1.25 eV, 110% of their mean size (0.30 eV without RPBE)", "signs": "agree"}, "in_rev-vdW-DF2": {"bonded": "Al to 2 Al and 2 Ru", "bonds_to_the_slab_Å": {"Al1–Ru(s)": [2.45, 2.48], "Al1–Al(s)": [2.84, 2.85]}, "own_bonds_Å": {"Al1–C2": 1.99, "C2–C5": 1.54, "C5–C7": 1.53, "C5–C11": 1.53}, "bader_charge_e": 1.03, "bader_charges_e": {"Al1": 1.71, "C2": -0.67, "C5": 0.09, "C7": 0.02, "C11": 0.01}, "work_function_eV": {"clean": 4.91, "with_it": 4.52}, "d_band_centre_of_the_bonded_atoms_when_clean_eV": -0.83, "largest_move_of_a_slab_atom_Å": 0.1, "wavenumbers_cm-1": "30 41 50 86 94 170 196 230 246 277 340 363 482 591 633 785 897 941 943 988 992 1137 1160 1174 1278 1309 1349 1364 1385 1426 1435 1442 1452 2866 2889 2906 2906 2949 2967 2974 2999 3001", "structure_Å": "Al1 0.00 0.00 1.90; C2 -0.07 -0.07 3.88; H3 0.83 0.46 4.25; H4 -0.94 0.54 4.18; C5 -0.16 -1.48 4.50; H6 -0.18 -1.35 5.60; C7 1.08 -2.31 4.17; H8 1.06 -3.29 4.67; H9 1.14 -2.51 3.08; H10 2.01 -1.80 4.46; C11 -1.44 -2.20 4.09; H12 -1.45 -2.37 2.99; H13 -1.52 -3.18 4.57; H14 -2.33 -1.62 4.34; Al(s) 1.69 -1.21 -0.03; Al(s) -1.72 1.20 -0.03; Ru(s) 0.90 1.29 0.01; Ru(s) -0.93 -1.30 0.01"}, "run_times": ["a search for a fragment's poses with the learned potential PET-MAD (78 atoms): 725 s on 16 vCPUs (AMD EPYC).", "relaxations with a learned potential, and not DFT (78 atoms): 30 s on one shared H100.", "rev-vdW-DF2 relaxation of a slab, 6 runs (64 to 78 atoms): 22 to 333 s each on 16 vCPUs (AMD EPYC, Intel Xeon).", "rev-vdW-DF2 single point on a slab, with a search for lower electronic states, 3 runs (64 to 78 atoms): 15 to 615 s each on 16 vCPUs (AMD EPYC, Intel Xeon).", "r²SCAN+rVV10 single point on a slab, with a search for lower electronic states, 2 runs (64 to 78 atoms): 202 to 225 s each on 16 vCPUs (Intel Xeon).", "optB88-vdW single point on a slab, with a search for lower electronic states, 2 runs (64 to 78 atoms): 29 to 40 s each on 16 vCPUs (AMD EPYC).", "RPBE single point on a slab, with a search for lower electronic states, 2 runs (64 to 78 atoms): 24 to 58 s each on 16 vCPUs (AMD EPYC, Intel Xeon).", "rev-vdW-DF2 force constants of an adsorbate by finite differences in the DFT code, 3 runs (78 atoms): 684 to 1,168 s each on 16 vCPUs (Intel Xeon)."]}